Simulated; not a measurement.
{"formula": "YAgGa2Al", "space_group": "I-4m2", "property": "orbital make-up of the electronic states", "method": {"name": "r²SCAN, with Löwdin's projections of the states", "program": "our DFT code", "known_error": "In our tests on 61 crystals, our DFT code and VASP agreed within 0.05 eV on a centre and 1 point on a share nine times in ten, but another choice of orbitals often changes a share by 10 to 60% of itself, and typically moves a centre by 0.1 eV, or by 0.3 for an early metal's d and 0.7 for a metal's p."}, "notes": ["Our DFT code projects the states on free atoms' orbitals, made orthogonal by Löwdin's method, and our own script averages over energy, so counts and shares are approximate.", "A shell's centre is the mean energy of the middle 80% of its filled states, over all its element's atoms, and its marks are the means around their 10% and 90% points. Its count includes its share of the bonds, so a formally empty shell has one too.", "Energies are from the Fermi level, and states are counted down to −12 eV, or −17 for Y 4d, Ga 4s, Ga 4p and Al 3p. A shell may have gaps between its marks, so its centre is a mean and needn't be a level. Weight in a distant band can pull a mark far out, and the centre too.", "Densities of states are of both spins, and are converged to about 5%, except beside narrow peaks and in dips. Those at the Fermi level are averaged over about 0.1 eV, so beside a steep edge they take in its tail.", "The rest of the states lies in shells that aren't named, such as most elements' outer s, or in no orbital, as between the atoms. Most metals' empty p shells aren't projected on, so their neighbours' counts and shares take in part of that weight.", "The d shell of Y is wide enough to take in part of the neighbours' states, so its weight in the filled states and at the Fermi level can be too high."], "structure": {"cell": {"a": 4.135, "c": 11.076}, "sites": [["Y", "2a", 0, 0, 0], ["Ag", "2c", 0, 0.5, 0.25], ["Ga", "4e", 0, 0, 0.3917], ["Al", "2d", 0, 0.5, 0.75]], "relaxed_in": "r²SCAN", "starting_structure": "a calculated one from the Alexandria database"}, "values": {"filled_shells": {"Y 4d": {"electrons_per_atom": 2.1, "centre_eV": -2.4, "lower_mark_eV": -7.2, "upper_mark_eV": -0.4}, "Ag 4d": {"electrons_per_atom": 9.7, "centre_eV": -5.79, "lower_mark_eV": -6.7, "upper_mark_eV": -4.4}, "Ga 4s": {"electrons_per_atom": 1.0, "centre_eV": -7.52, "lower_mark_eV": -9.7, "upper_mark_eV": -2.9}, "Ga 4p": {"electrons_per_atom": 2.5, "centre_eV": -3.28, "lower_mark_eV": -7.3, "upper_mark_eV": -0.9}, "Al 3p": {"electrons_per_atom": 2.2, "centre_eV": -3.95, "lower_mark_eV": -8.5, "upper_mark_eV": -1.1}}, "states_at_the_fermi_level_per_eV_per_atom": 0.19, "mean_states_per_eV_per_atom_in_ranges_from_the_fermi_level": {"−1.5 to 0 eV": 0.35, "−0.3 to 0 eV": 0.21, "0 to 0.3 eV": 0.2, "0 to 1.5 eV": 0.31}, "shares_at_the_fermi_level_percent": {"Y 4d": 44, "Ga 4p": 31, "Al 3p": 12, "Ag 4d": 4, "Ga 4s": 2, "the rest": 7}, "states_at_the_fermi_level_per_eV_per_atom_of_its_element": {"Y 4d": 0.42, "Ag 4d": 0.042, "Ga 4s": 0.011, "Ga 4p": 0.15, "Al 3p": 0.11}}, "ground_state": {"method": "r²SCAN", "program": "our DFT code", "energy_above_hull_meV_per_atom": 0, "magnetic_order": "none"}, "notes_on_the_results": {"notes": ["Within 1.5 eV of the Fermi level the density of states, per eV and atom and averaged over about 0.1 eV, is highest (0.54) at the lower end of that range. Within 1.5 eV of the Fermi level it is lowest (0.19) at the Fermi level."]}, "run_times": {"this_property": ["Our DFT code, r²SCAN single point with density of states (5 atoms, 9×9×9 k-mesh, 17×17×17 k-mesh for the density of states): 49 s on 4 vCPUs (AMD EPYC)."]}}